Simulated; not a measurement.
{"formula": "AgMnF6", "space_group": "I4/mmm", "property": "magnetic ordering temperature, exchange couplings and magnons", "method": {"name": "r²SCAN+U (U = 1.7 eV on Mn) fit to collinear orders' energies, with a classical Monte Carlo", "program": "The DFT code and UppASD 6.0.2", "known_error": "On oxides and fluorides with a U it was mostly too low, and came within a quarter of the measured ordering temperature for 7 of 9 in our first test but only 1 of 11 in a second, where it gave 0.1 to 2 times the measured one, and it was far too high for a ferromagnetic iodide."}, "notes": ["The couplings are from the energies of collinear orders, with the relaxed crystal held. 12 runs were made, in cells of up to 32 atoms. The k-meshes have 36 to 72 points.", "The magnons are from linear spin-wave theory without anisotropy.", "The Curie–Weiss temperature is much rougher than an ordering temperature, and can have the wrong sign where couplings compete.", "A coupling's neighbours are the number of such pairs that an atom of its first site has, on average.", "With a U the couplings and magnons may still be too strong. Classical spins order too low, which can hide that in the temperature.", "The remaining notes are on the crystal's structure and ground state.", "r²SCAN+U can choose the wrong magnetic order, or give one to a crystal that really has none."], "caution": "The crystal's structure or ground state is in some doubt; see the notes after the results.", "values": {"neel_temperature_K": 149, "mean_field_temperature_K": 232, "curie_weiss_temperature_K": 108, "model_keeps_the_order": true, "magnon_bandwidth_meV": 152, "fastest_magnon_speed_km_per_s": 6.9, "slowest_magnon_speed_km_per_s": 2.9, "mean_spins_with_what_they_induce_μB": {"Ag": 1.0, "Mn": 3.0}, "chief_couplings": [{"pair": "Ag–Mn", "distance_Å": 3.91, "neighbours": 4, "spins": "parallel", "J_meV": 13.8}, {"pair": "Ag–Mn", "distance_Å": 4.15, "neighbours": 2, "spins": "opposed", "J_meV": -1.7}, {"pair": "Ag–Mn", "distance_Å": 6.92, "neighbours": 8, "spins": "opposed", "J_meV": -0.02}, {"pair": "Ag–Ag", "distance_Å": 5.53, "neighbours": 4, "spins": "parallel", "J_meV": 0.42}, {"pair": "Ag–Ag", "distance_Å": 5.7, "neighbours": 8, "spins": "opposed", "J_meV": 0.06}, {"pair": "Mn–Mn", "distance_Å": 5.53, "neighbours": 4, "spins": "parallel", "J_meV": -0.24}, {"pair": "Mn–Mn", "distance_Å": 5.7, "neighbours": 8, "spins": "opposed", "J_meV": -0.33}]}, "structure": {"cell": {"a": 5.533, "c": 8.3}, "sites": [["Ag", "2a", 0, 0, 0], ["Mn", "2b", 0, 0, 0.5], ["F", "4e", 0, 0, 0.2845], ["F", "8h", 0.2661, 0.2661, 0]], "relaxed_in": "r²SCAN+U (U = 1.7 eV on Mn)", "starting_structure": "a calculated one from the Alexandria database"}, "ground_state": {"method": "r²SCAN+U", "program": "dft", "energy_above_hull_meV_per_atom": 58, "magnetic_order": "antiferromagnetic"}, "notes_on_the_results": {"notes": ["They are fitted to E = −Σ J e·e over pairs of unit vectors, so a positive J favours parallel spins. There are 7 couplings, out to 6.9 Å, which take in those of longer bonds. The fit misses the energies by 0.07 meV per spin, where those energies span 59 meV per spin. Divalent silver is like divalent copper, for which KCuF₃ came out over four times too warm, and it has hardly been tested here.", "All of one atom's couplings add up to: Ag +59.8, Mn +60.3 meV. In such a sum each counts as positive where it favours this order. In the model, parallel spins lie 4.6 meV per spin above this order, with the structure held.", "In the model this order is stable against every small turn, so no spiral, canting or other order lies lower.", "With the same couplings, quantum spins that all had one S would have mean-field and Curie–Weiss temperatures (S + 1)/S times as large as these classical ones. But the model's moments differ in size, and if the real spins do too, no such factor holds.", "The remaining notes are on the crystal's structure and ground state.", "The crystal's relaxation began in space group Fm-3m with 8 atoms in the primitive cell, and didn't keep that symmetry.", "The crystal lies 58 meV per atom above another structure of this formula, one from our own calculations in space group P-1.", "Against the structure on which the magnetic orders were first compared, the lowest one's relaxation strains the crystal by up to 3.1% and shifts atoms by up to 0.09 Å.", "The crystal has moments on Ag, which has no U, and in our tests on such compounds so narrow a gap in r²SCAN+U was typically a seventh of HSE06's."]}, "run_times": {"this_property": ["r²SCAN+U single point, 6 runs (16 atoms, 72 k-points, spin-polarised): 18 to 26 s each on 4 vCPUs (AMD EPYC), summing to 2.2 min.", "r²SCAN+U single point, 6 runs (32 atoms, 36 k-points, spin-polarised): 13 to 19 s each on 16 vCPUs (AMD EPYC), summing to 93 s.", "UppASD, classical Heisenberg Monte Carlo temperature scan with the model's ground state and spin waves (4 spins and 52 couplings per cell, supercells of some thousands of spins): 26 s on 16 vCPUs (AMD EPYC).", "Together these used 40 vCPU-minutes."]}}